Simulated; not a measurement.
{"formula": "Sb2S3", "space_group": "C2/m", "property": "point defect", "of": {"defect": "Sb on S's site", "site": ["S", "4i", 0.4301, 0, 0.1468]}, "method": {"name": "HSE06 supercell at one k-point, with the atoms held where r²SCAN+rVV10 left them after a search in PBEsol, and corrected for its size", "program": "VASP 6.6.1, with our DFT code for the band gap and the permittivities, and pydefect 0.10.1 for the correction", "known_error": "This sort of defect wasn't checked systematically, but donors' levels deeper than 0.1 eV were 0.3 eV from measured ones on average, and anion vacancies' 0.5 eV."}, "notes": ["Only the nearest neighbours are listed, so longer bonds may be left out.", "The remaining notes are on the crystal's structure and ground state.", "The gap in r²SCAN+rVV10 is typically 20 to 30% too narrow, by our tests."], "caution": "Some of these results are doubtful; see the notes after them.", "structure": {"cell": {"a": 14.374, "b": 3.793, "c": 9.482, "beta": 97.82}, "sites": [["Sb", "4i", 0.0068, 0, 0.2928], ["Sb", "4i", 0.2461, 0, 0.6832], ["S", "4i", 0.1509, 0, 0.1715], ["S", "4i", 0.3533, 0, 0.5034], ["S", "4i", 0.4301, 0, 0.1468]], "relaxed_in": "r²SCAN+rVV10", "starting_structure": "a guess, made by putting other elements into another crystal's structure, and relaxing or resizing it with learned potentials"}, "values": {"host_band_gap_eV": 1.76, "stable_charges": [1, -1], "transition_levels": [{"charges": "+1/-1", "above_valence_band_eV": 1.38, "below_conduction_band_eV": 0.38}]}, "ground_state": {"method": "r²SCAN+rVV10", "program": "our DFT code", "energy_above_hull_meV_per_atom": 41, "magnetic_order": "none"}, "notes_on_the_results": {"notes": ["Charges from +1 to −1 were calculated, in a supercell of 50 atoms whose images lie 9.5 Å apart. There, at one mean-value k-point, away from Γ, VASP relaxed eleven defect structures with PBEsol, and then, with r²SCAN+rVV10, the best at each charge that the defect held. A relaxation stops, often at its first step in the second functional, once it is predicted to gain under 4 meV more in the first or 8 meV in the second, and that gain is counted. One that runs out of steps may have up to 50 meV left. The size correction (after Kumagai and Oba) uses a static permittivity of 7 to 92 by axis. Of three sites it is on the one that is lowest at a charge of −1, by 0.00 and 0.55 eV in PBEsol. Its other charges were started only there, and on another site its levels may differ.", "VASP then ran HSE06 on three of the defect's structures and on the perfect cell, with the atoms held. Those are the states that were stable in r²SCAN or might become so, and the hybrid hasn't tested any other charge. The valence-band top is the perfect cell's highest level, moved by r²SCAN's step from its k-point to the true top, and the gap of 1.8 eV is HSE06's by our DFT code. These values leave out spin–orbit coupling, which narrows the ground state's gap by 0.04 eV.", "As the Fermi level rises through the gap, the defect's charge goes from +1 to −1. (+1/−1) lies 1.38 eV above the valence-band top and 0.38 eV below the conduction-band bottom. It takes more than one electron at once (negative U), and there the charge 0 lies 0.21 eV higher.", "Counting from the valence-band top, the study from r²SCAN+rVV10's energies, in the same gap, has (+1/−1) at 1.26 eV.", "At a charge of −1, it has 2 Sb at 2.85 Å and 2 S at 3.28 Å, where S had 2 Sb at 2.51 Å, and lies 0.6 Å off the site. At a charge of +1, it has 1 S at 2.47 Å and 2 Sb at 2.93 Å, where S had 2 Sb at 2.51 Å, and lies 0.8 Å off the site.", "The remaining notes are on the crystal's structure and ground state.", "Started from a learned potential's guess instead, DFT relaxes the crystal into another form, with space group C2/m and 24.91 Å³ per atom, which is 13 meV per atom lower.", "The crystal lies 41 meV per atom above another structure of this formula, one from the Materials Project in space group Pnma."]}, "run_times": {"this_property": ["Our DFT code, r²SCAN single point, 2 runs (10 atoms): 8 s (40 k-points) and 14 s (144 k-points) on 4 vCPUs (AMD EPYC).", "Our DFT code, r²SCAN single point with band energies (10 atoms, 40 k-points, bands at 98 k-points): 8 s on 16 vCPUs (AMD EPYC).", "Our DFT code, r²SCAN single point with band energies, 4 runs (10 atoms): from 8 s (40 k-points, bands at 10 k-points) to 21 s (80 k-points, bands at 4 k-points) on 4 vCPUs (AMD EPYC), summing to 55 s.", "Our DFT code, HSE06 single point with band energies (10 atoms, 60 k-points, bands at 6 k-points): 2.8 min on 16 vCPUs (AMD EPYC).", "Our DFT code, r²SCAN DFPT Γ-point phonons, permittivity and Born charges with their ground state (10 atoms, 108 k-points, further k-points of its own for the field's response): 50 s on 16 vCPUs (AMD EPYC).", "Our DFT code, r²SCAN DFPT Γ-point phonons with their ground state (10 atoms, 432 k-points): 79 s on 16 vCPUs (AMD EPYC).", "pydefect, finite-size charge corrections, 12 runs: 2 to 4 s each on 4 vCPUs (AMD EPYC), summing to 38 s.", "Its runs, timed or not, include those on the perfect crystal, and the semilocal search for the defect's structures."]}}